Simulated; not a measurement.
{"formula": "LiUO3", "space_group": "R3c", "property": "relaxed structure and formation energy", "method": {"name": "r²SCAN+U (U = 1 eV on uranium)", "program": "dft", "known_error": "On oxides and halides of Ce and uranium in our tests, it missed measured formation enthalpies by 0.04 eV per atom on average."}, "notes": ["The values with spin–orbit coupling rest on a further run, with no atom moved and the spins started along c. All the others leave it out.", "The hull is built from a list of measured and predicted phases of these elements, in the same method. Most of those were relaxed by a learned potential and then loosely by DFT, which in a few left the potential's cell as it was.", "The energies of the metals with a U, and of O₂, F₂ and Cl₂, each have a shift that is fitted to measured formation enthalpies.", "The formation energy is relative to bcc Li, uranium's fitted energy and O₂'s fitted energy.", "The moments on uranium are the spins alone, without the orbital moment, which opposes the spin and is usually as large or larger. The real moments on uranium, and their order, may be quite different, or they may vanish.", "Uranium has no stable isotope, so this crystal is radioactive.", "The formation energy isn't corrected for spin–orbit coupling.", "In our tests on UO₂, CeO₂ and CeF₃, the gap in r²SCAN+U was about 1 to 3 eV too narrow (against the measured gaps in Chen and Kaltsoyannis, J. Phys. Chem. C 126, 11426, 2022; Lukens et al., Chemical Science, 2023; and Itoh et al., Journal of Luminescence, 2009).", "With spin–orbit coupling a gap in r²SCAN+U is usually too narrow, so it needn't be nearer the real one than the gap without.", "r²SCAN+U can choose the wrong magnetic order, or give one to a crystal that really has none."], "caution": "Some of these results are doubtful; see the notes after them.", "values": {"formation_energy_eV_per_atom": -3.167, "energy_above_hull_meV_per_atom": 0, "band_gap_eV": 2.38, "gap_is_direct": true, "least_direct_gap_eV": 2.38, "density_g_per_cm3": 7.6, "volume_Å3_per_atom": 12.81, "magnetic_order": "antiferromagnetic", "kind_of_order_is_decided_in_this_method": true, "net_moment_μB_per_formula_unit": 0.0, "band_gap_with_spin_orbit_eV": 2.08, "dimensions_of_bonding": 3, "is_polar": true, "nearest_neighbours_Å": {"Li–O": 1.94, "U–O": 2.16}, "neighbours": {"Li": "6 O (3 at 1.94 and 3 at 2.80 Å) [LiO₆ octahedron, uneven bonds, angles 64 to 118°; 3 more O at 3.33 Å]", "U": "6 O at 2.16 Å [UO₆ octahedron]", "O": "2 Li at 1.94 and 2.80 Å and 2 U at 2.16 Å"}, "shortest_distances_of_other_pairs_Å": {"Li–U": 3.29}, "lowest_mixture_of_other_formulas": [{"formula": "LiU3O8", "space_group": "Amm2", "share_of_atoms": 0.6, "formation_energy_eV_per_atom": -3.345, "structure_is_from": "the Materials Project"}, {"formula": "Li3UO4", "space_group": "I4/mmm", "share_of_atoms": 0.4, "formation_energy_eV_per_atom": -2.817, "structure_is_from": "the Materials Project"}], "energy_above_that_mixture_meV_per_atom": -34}, "measured": ["Measured: formation enthalpy -1522.3 kJ/mol, or -3.1555 eV/atom (298.15 K).", "Measured: formation enthalpy -1522.3 kJ/mol (298.15 K, solution calorimetry)."], "structure": {"cell": {"a": 5.431, "c": 15.048}, "sites": [["Li", "6a", 0, 0, 0], ["U", "6a", 0, 0, 0.2333], ["O", "18b", 0.0241, 0.3414, 0.3136]], "relaxed_in": "r²SCAN+U (U = 1 eV on uranium)", "before_relaxation": {"source": "a calculated one from the Materials Project", "space_group": "R3c", "cell": {"a": 5.422, "c": 14.954}, "sites": [["Li", "6a", 0, 0, 0], ["U", "6a", 0, 0, 0.2276], ["O", "18b", 0.0255, 0.3444, 0.3065]]}}, "notes_on_the_results": {"notes": ["DFT reaches this structure both by itself and after a learned potential has taken the relaxation's first steps. No distortion of lower symmetry was looked for, except any that an order of spins or orbitals brings, so the crystal may be unstable against one.", "Through its 6 O, Li shares a face with 1 U, edges with 3 U, and corners with 6 Li (Li–O–Li 114°) and 3 U. Through its 6 O, U shares a face with 1 Li, edges with 3 Li, and corners with 3 Li and 6 U (U–O–U 137°).", "Another structure of this formula, one built by analogy with a form of NaUO₃, in space group Pnma, lies 18 meV per atom above the crystal.", "The relaxed crystal is itself among the listed phases, one from the Materials Project, and the Materials Project or the COD lists a sample in its space group.", "Occupations of the f shells' natural orbitals, out of 1 for each spin, with U = 1 eV on uranium: U, majority 1.00, 0.22 × 3, 0.08 × 2, 0.07 and minority 0.17 × 3, 0.08 × 2, 0.07, 0.00. These 5f orbitals are found without spin–orbit coupling, which would mix them, so the real states are combinations of them.", "The electrons with a U may settle in several states, and this is the lowest that a search found in this cell.", "The band gap is direct, at Γ. The valence bands are as high at the zone-boundary point k = (0, 0, 1.5), to within 0.01 eV. Here k is in the reciprocal axes of the conventional cell."]}, "run_times": {"relaxation_and_ground_state": ["r²SCAN+U single point, 13 runs: from 5 s (10 atoms, 108 k-points, light settings) to 35 s (10 atoms, 7×7×7 k-mesh, spin-polarised) on 4 vCPUs (AMD EPYC), summing to 3.6 min.", "r²SCAN+U single point, 4 runs (spin-polarised): from 11 s (20 atoms, 54 k-points, light settings) to 22 s (10 atoms, 7×7×7 k-mesh) on 16 vCPUs, summing to 69 s.", "r²SCAN+U search for the lowest filling of the orbitals, 3 runs (10 atoms, 25 k-points, spin-polarised, light settings): 10 to 35 s each on 4 vCPUs (AMD EPYC), summing to 75 s.", "r²SCAN+U relaxation, 2 runs (10 atoms, spin-polarised): 58 s (4×4×4 k-mesh, 6 steps) and 2.5 min (108 k-points, 11 steps) on 4 vCPUs (AMD EPYC).", "r²SCAN+U single point with band energies, 2 runs (10 atoms, 7×7×7 k-mesh, spin-polarised): 28 s (bands at 14 k-points) and 33 s (bands at 89 k-points) on 16 vCPUs (AMD EPYC).", "r²SCAN+U single point with band energies (10 atoms, 4×4×4 k-mesh, bands at 8 k-points, spin-polarised): 30 s on 4 vCPUs (AMD EPYC).", "r²SCAN+U+SOC single point with band energies (10 atoms, 4×4×4 k-mesh, bands at 8 k-points): 72 s on 4 vCPUs (AMD EPYC).", "r²SCAN+U+SOC single point with band energies (10 atoms, 4×4×4 k-mesh, with a search for the band edges over many further k-points): 93 s on 16 vCPUs (AMD EPYC).", "Together these used 99 vCPU-minutes."]}}